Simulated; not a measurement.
{"property": "XPS core-level shifts at a defect", "host": "wurtzite ZnO", "formula": "ZnO", "space_group": "P6_3mc", "defect": "Mo on a site of Zn", "symbol": "Mo_Zn(+4)", "charge": 4, "series": ["Core-level shifts of the host's atoms around a guest on a site of Zn in wurtzite ZnO"], "method": "Every value is calculated by DFT, and not measured, in the plane-wave PAW program VASP 6.6.1. The cell has 140 sites, on a lattice from r²SCAN in our DFT code, with one mean-value k-point, a cutoff of 410 eV, a finer grid for the density than usual and the PAW files Mo_sv, O and Zn. The start is the lowest state of this charge in an earlier search of many sites, shapes and spins, in r²SCAN and HSE06. Its relaxation is in the meta-GGA r²SCAN, as a closed shell. That state's bonds, charges and core levels are used to choose at most three atoms, within 5.5 Å of the defect. On that structure, r²SCAN, the screened hybrid HSE06 and the GGA PBEsol give each one's binding energy as the difference of two total energies (ΔSCF), without and with a whole core hole. Its electron leaves the cell, the valence electrons relax, and the atoms and the other core electrons are held. The hole has no spin, and there is no spin–orbit coupling. Such an energy holds a constant of the PAW file, so only its shift is given, from a reference in the same supercell. Our own code aligns each cell with the perfect one by its far atoms' core levels, and takes out the potential of a charged defect's images, as Kumagai and Oba's point charges (Phys. Rev. B 89, 195205) in the crystal's calculated static permittivity. Bader charges are from critic2, with the smooth valence density summed in the whole density's basins, so they can differ from all-electron ones. The warm-ups start from neutral atoms' density, which in a charged cell draws a harmless warning from VASP's mixer (BRMIX).", "definitions": "A positive shift is to a higher binding energy. It's that between two peaks of one sample, with one Fermi level, in the limit of few defects. A defect that moves the Fermi level also moves all the peaks together, which isn't counted. A charged defect's own potential is counted, with no screening by free carriers or by a nearby defect of the other sign. The initial-state part is from the Kohn–Sham core level in the ground state, and the screening part is the rest, which is negative where the electrons screen the hole better than at the reference. The final state is the one that an SCF with a closed shell reached, and there are no satellites, widths or intensities. Few atoms lie beside a dilute defect, so a shift doesn't show that its peak could be seen. A small v is a vacancy.", "lab_check": "This method missed its lab check, whose mark was a mean miss of 25%. On 36 shifts of a host's atom with one or two known bonds changed, r²SCAN's mean miss was 0.63 eV, or 56% of the measured shifts' mean size (59% in HSE06 and 52% in PBEsol). Of the 34 that were measured at 0.3 eV or more, it gave 33 the right sign and 1 almost no shift, but it gave the smaller shift of Si–H in silicon the wrong sign. All are lines of O, C, Si, Ge or As, so no metal's line was checked, and none was measured at a lone defect in a bulk crystal. They are of the same bond at a surface, at an interface or in a film, where its strain, screening and charge differ. Our shift was too large in 13 of the 14 where our defect was charged (mostly O–H), and too small in 15 of the 22 where it was neutral. On 6 shifts between two forms of a guest, mostly in heavily doped or implanted samples, r²SCAN's mean miss was 2.55 eV (89%), with every sign right. Most of that miss is from two shifts in SiO₂ between forms of opposite charge, which it made about 2.5 times too large.", "known_error": "In our tests in r²SCAN, a cell about twice as large moved 35 shifts at 16 charged defects by a mean 0.02 eV (1.5% of their mean size) and at most 0.08, and 12 shifts at 6 neutral ones by a mean 0.04 eV (6%) and at most 0.15, at a deep defect in silicon. A cutoff of 600 eV with harder PAW files for the light elements moved 20 shifts by a mean 0.01 eV (0.7%). Like atoms' core levels in the perfect cells differ by up to 0.04 eV, and mostly by under 0.01, so a shift of under 0.1 eV means little. Searching 47 defects again, with three times the random moves, found a state that was over 0.1 eV lower at 5 of their 154 stable charges (3%), all in oxides.", "notes": ["Mo's own line isn't given, as this defect is the reference for Mo's other forms in this crystal."], "lines": [{"line": "O 1s", "atom": "O2", "which": "the O whose bonds the defect changes most, or one of several such, which is on or near a site of its own, 1.8 Å from the nearest part of the defect", "neighbours_in_r²SCAN": "1 Mo at 1.81 Å and 2 Zn at 2.17 Å", "Bader_charge_in_r²SCAN_e": -1.08, "against": "the line of O in the perfect crystal", "note": "With the hole the lowest empty level lies only 0.07 eV in r²SCAN and 0.09 eV in PBEsol above the highest filled one, at this k-point. So some charge may have fallen towards that hole, or another final state may lie close by, and this shift is less sure.", "shift_eV": {"r²SCAN": 2.9, "HSE06": 3.19, "PBEsol": 2.7}, "agreement_between_methods": "The three methods agree on the sign. They span 0.49 eV, or 17% of their mean size.", "parts_in_r²SCAN_eV": {"initial_state": 3.36, "screening": -0.46}, "alignment_and_images_included_in_r²SCAN_eV": 1.5, "reference_sites_in_r²SCAN": [{"neighbours": "4 Zn at 1.97 to 1.98 Å", "Bader_charge_e": -1.27}]}, {"line": "Zn 2p", "atom": "Zn7", "which": "the Zn whose bonds the defect changes most, or one of several such, which is on or near a site of its own, 3.3 Å from the nearest part of the defect", "neighbours_in_r²SCAN": "4 O at 1.90 to 2.37 Å", "Bader_charge_in_r²SCAN_e": 1.27, "against": "the line of Zn in the perfect crystal", "shift_eV": {"r²SCAN": 2.05, "HSE06": 2.15, "PBEsol": 1.95}, "agreement_between_methods": "The three methods agree on the sign. They span 0.20 eV, or 10% of their mean size.", "parts_in_r²SCAN_eV": {"initial_state": 2.15, "screening": -0.1}, "alignment_and_images_included_in_r²SCAN_eV": 1.44, "reference_sites_in_r²SCAN": [{"neighbours": "4 O at 1.97 to 1.98 Å", "Bader_charge_e": 1.27}]}], "structure_in_r²SCAN": {"shape": "One Mo lies on a 4-fold site of Zn, with 5 O at 1.81 to 2.26 Å. Of the host's other atoms, these have drawn apart: Zn–O from 1.98 to 3.24 Å.", "largest_force_eV_per_Å": 0.03, "nearest_and_most_shifted_atoms": {"columns": "atom, x, y and z (Å from the defect's middle), Bader charge (e), and initial-state shift (eV; O 1s and Zn 2p) from its own site in the perfect crystal, or for one of the defect's own atoms from its reference", "rows": ["Mo1 0.000 0.000 0.000 +2.71 –", "O2 -1.545 0.896 -0.278 -1.08 +3.36", "O3 1.545 0.897 -0.281 -1.08 +3.36", "O4 0.000 -1.786 -0.284 -1.08 +3.35", "O5 0.001 -0.002 1.833 -1.09 +3.27", "O6 -0.002 0.002 -2.256 -1.27 +2.04", "Zn7 -1.658 0.965 -2.642 +1.27 +2.15", "Zn8 1.652 0.963 -2.647 +1.27 +2.15", "Zn9 0.000 -1.913 -2.655 +1.27 +2.15", "Zn10 3.406 -0.074 0.245 +1.28 +1.89", "Zn11 -1.771 -2.917 0.245 +1.28 +1.88", "Zn12 -3.413 -0.080 0.248 +1.28 +1.90", "Zn13 1.769 -2.922 0.244 +1.28 +1.88", "Zn14 -1.633 3.000 0.260 +1.28 +1.88", "Zn15 1.637 3.000 0.260 +1.28 +1.88", "Zn16 -1.734 1.006 2.850 +1.28 +1.95", "Zn17 0.003 0.003 -5.497 +1.23 +2.09"]}, "primitive_cell_Å": ["3.2354 0.0000 0.0000", "-1.6177 2.8020 0.0000", "0.0000 0.0000 5.2115"], "supercell_matrix": [[2, 4, -1], [1, -3, -1], [-4, -3, -1]], "nearest_image_Å": 12.4}, "run_times": ["r²SCAN relaxation in VASP, with core levels and a triplet's single point (140 atoms): 1,695 s on 16 vCPUs (AMD EPYC).", "r²SCAN relaxation of the perfect cell in VASP, with core levels (140 atoms): 606 s on 16 vCPUs (AMD EPYC).", "r²SCAN single point in VASP, and its Bader charges in critic2, 2 runs (140 atoms): 412 to 525 s each on 16 vCPUs (AMD EPYC, Intel Xeon).", "r²SCAN single points without a core hole and with each, in VASP, from a semilocal warm-up, 3 runs (140 atoms): 648 to 1,493 s each on 16 vCPUs (AMD EPYC).", "HSE06 single point without a core hole, in VASP, from a semilocal warm-up, 2 runs (140 atoms): 999 to 1,437 s each on 16 vCPUs (AMD EPYC, Intel Xeon).", "HSE06 single point with a core hole, in VASP, from a semilocal warm-up, 4 runs (140 atoms): 1,057 to 2,614 s each on 16 vCPUs (AMD EPYC, Intel Xeon).", "PBEsol single points without a core hole and with each, in VASP, from a semilocal warm-up, 3 runs (140 atoms): 512 to 782 s each on 16 vCPUs (AMD EPYC).", "PBEsol single point without a core hole, in VASP, from a semilocal warm-up (140 atoms): 241 s on 16 vCPUs (AMD EPYC)."]}